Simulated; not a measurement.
{"formula": "Y3Pd12In", "space_group": "P4/mmm", "property": "plasma frequency and Fermi velocity", "method": {"name": "r²SCAN", "program": "The DFT code and BoltzTraP2 26.3.1", "known_error": "In our tests on 28 metals, its plasma frequencies missed the measured ones by 13% in the median and were mostly too high, most of all in the magnets Fe and FeSn, at 1.7 and 2.6 times the measured."}, "notes": ["BoltzTraP2 interpolated the bands from 207 irreducible k-points. The sums over the Fermi surface are at 300 K, without spin–orbit coupling. The plasma frequency is Drude's, unscreened. All electrons are taken to have one mean free path λ, which isn't calculated. Correlations that make electrons heavier are left out."], "structure": {"cell": {"a": 4.081, "c": 16.222}, "sites": [["Y", "1a", 0, 0, 0], ["Y", "2g", 0, 0, 0.254], ["Pd", "1c", 0.5, 0.5, 0], ["Pd", "1d", 0.5, 0.5, 0.5], ["Pd", "2h", 0.5, 0.5, 0.2529], ["Pd", "4i", 0, 0.5, 0.1264], ["Pd", "4i", 0, 0.5, 0.3803], ["In", "1b", 0, 0, 0.5]], "relaxed_in": "r²SCAN", "starting_structure": "a calculated one from the Alexandria database"}, "values": {"plasma_frequency_eV": 3.5, "rms_fermi_velocity_1e5_m_per_s": 3.93, "resistivity_times_mean_free_path_1e-16_ohm_m2": 18.7, "lowest_plasma_frequency_eV": 2.81, "highest_plasma_frequency_eV": 3.8, "resistivity_times_mean_free_path_along_best_axis_1e-16_ohm_m2": 16.3, "resistivity_times_mean_free_path_along_worst_axis_1e-16_ohm_m2": 26.3}, "ground_state": {"method": "r²SCAN", "program": "dft", "energy_above_hull_meV_per_atom": 8, "magnetic_order": "none"}, "notes_on_the_results": {"notes": ["The plasma frequency is 3.80 eV in the ab plane and 2.81 along c, with a root mean square of 3.50. On their own k-mesh, these sums have 0.51 states per eV and atom at the Fermi level.", "The resistivity times λ is 16.3 × 10⁻¹⁶ Ω m² in the ab plane and 26.3 along c, with a harmonic mean of 18.7."]}, "run_times": {"this_property": ["r²SCAN single point with band energies, 5 runs (16 atoms, 196 k-points): from 20 s (bands at 40 k-points) to 67 s (bands at 320 k-points) on 16 vCPUs (Intel Xeon), summing to 3.6 min.", "BoltzTraP2, band interpolation and Boltzmann transport, 3 runs (16 atoms, 10 bands): from 5 s (40 irreducible k-points) to 7 s (207 irreducible k-points) on 4 vCPUs (Intel Xeon), summing to 18 s.", "Together these used 59 vCPU-minutes."]}}